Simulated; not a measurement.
{"formula": "LaAuBi", "space_group": "R-3m", "property": "Mössbauer parameters", "of": {"nucleus": "197Au"}, "method": {"name": "r²SCAN+rVV10", "program": "dft", "known_error": "Those of linear gold(I) were 11 to 38% too small, and those of square-planar gold(III) up to 1.9 mm/s off, most of all where the measured one is near zero."}, "notes": ["Spin–orbit coupling is left out, which can move the gradients at and beside Au and Bi. In our tests it moved some heavy elements' by next to nothing, and Bi's in Bi₂Se₃ by over half.", "The line was fitted to shifts from −1.47 to +2.45 mm/s, so one outside that range may be further off."], "caution": "The crystal's structure or ground state is in some doubt; see the notes after the results.", "structure": {"cell": {"a": 4.936, "c": 24.678}, "sites": [["La", "6c", 0, 0, 0.2419], ["Au", "6c", 0, 0, 0.3757], ["Bi", "3a", 0, 0, 0], ["Bi", "3b", 0, 0, 0.5]], "relaxed_in": "r²SCAN+rVV10", "starting_structure": "a calculated one from the Alexandria database"}, "values": {"sites": {"Au": {"isomer_shift_mm_per_s": null, "quadrupole_splitting_mm_per_s": -0.23, "Vzz_1e21_V_per_m2": -2.15, "asymmetry": 0, "Vzz_axis": "along c (along its bonds to Bi and La)"}}}, "ground_state": {"method": "r²SCAN+rVV10", "program": "dft", "energy_above_hull_meV_per_atom": 59, "magnetic_order": "none"}, "notes_on_the_results": {"notes": ["The parameters are for atoms at rest. Velocities are for the γ ray of 77.3 keV. The splitting has the sign of eQVzz, for the ground level's tabulated quadrupole moment Q of +547 mb (Stone, IAEA, INDC(NDS)-0833, 2021).", "At Au the isomer shift comes out as +5.65 mm/s.", "By Löwdin's projections in the DFT code, Au's d orbitals hold 9.63 electrons, and dxy + dx²−y² − (dxz + dyz)/2 − dz² is −0.01, with z along the axis of Vzz. These counts move charge from anions to cations, so they compare only between sites with like neighbours, and to about 0.03 electron. A positive imbalance makes Vzz more positive, but uneven p orbitals, which aren't counted, often outweigh it.", "The isomer shift is against a source in Pt, from the density at the nucleus by a straight line that is fitted to the measured shifts of 12 sites. It misses those by nearly a fifth of their range, so the shift isn't given as a value.", "The remaining notes are on the crystal's structure and ground state.", "Another structure of this formula, one built by analogy with a form of LaAuSb, in space group P6_3/mmc, lies 29 meV per atom below the crystal."]}, "run_times": {"this_property": ["r²SCAN+rVV10 single point with electric field gradients (6 atoms, 2,704 k-points): 58 s on 4 vCPUs (Intel Xeon).", "r²SCAN+rVV10 single point with electric field gradients on a coarser k-mesh as a check (6 atoms, 1,323 k-points): 49 s on 4 vCPUs (Intel Xeon).", "r²SCAN+rVV10 single point (6 atoms, 500 k-points): 21 s on 4 vCPUs (AMD EPYC).", "Together these used 8.5 vCPU-minutes."]}}